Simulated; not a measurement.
{"formula": "Ca2Pd3AgSn4", "space_group": "P-4m2", "property": "Mössbauer parameters", "of": {"nucleus": "119Sn"}, "method": {"name": "r²SCAN", "program": "dft", "known_error": "In our tests its isomer shifts missed 27 measured ones by 0.12 mm/s on average, and its splittings were typically a quarter off, and too large for tin(II)."}, "notes": ["The parameters are for atoms at rest. Velocities are for the γ ray of 23.87 keV. The splitting has the sign of eQVzz, for the excited level's tabulated quadrupole moment Q of −132 mb (Stone, IAEA, INDC(NDS)-0833, 2021). A site's number counts its element's sites in the structure's order.", "The isomer shift is against CaSnO₃ or SnO₂, from the density at the nucleus by a straight line that is fitted to the measured shifts of 27 sites. How well it ranks similar crystals hasn't been tested.", "Spin–orbit coupling is left out, which can move the gradients at and beside Sn. In our tests it moved some heavy elements' by next to nothing, and Bi's in Bi₂Se₃ by over half.", "Where the asymmetry is near 1, the signs and Vzz's axis say little."], "structure": {"cell": {"a": 4.54, "c": 11.022}, "sites": [["Ca", "2g", 0, 0.5, 0.2457], ["Pd", "1a", 0, 0, 0], ["Pd", "2g", 0, 0.5, 0.6301], ["Ag", "1b", 0.5, 0.5, 0], ["Sn", "1c", 0.5, 0.5, 0.5], ["Sn", "1d", 0, 0, 0.5], ["Sn", "2g", 0, 0.5, 0.8662]], "relaxed_in": "r²SCAN", "starting_structure": "a calculated one from the Alexandria database"}, "values": {"sites": {"Sn1": {"isomer_shift_mm_per_s": 1.81, "quadrupole_splitting_mm_per_s": 0.83, "Vzz_1e21_V_per_m2": -10.0, "asymmetry": 0, "Vzz_axis": "along c"}, "Sn2": {"isomer_shift_mm_per_s": 1.81, "quadrupole_splitting_mm_per_s": 0.89, "Vzz_1e21_V_per_m2": -10.7, "asymmetry": 0, "Vzz_axis": "along c"}, "Sn3": {"isomer_shift_mm_per_s": 1.85, "quadrupole_splitting_mm_per_s": -0.08, "Vzz_1e21_V_per_m2": 0.79, "asymmetry": 0.96, "Vzz_axis": "at right angles to c"}}, "mean_isomer_shift_mm_per_s": 1.83}, "ground_state": {"method": "r²SCAN", "program": "dft", "energy_above_hull_meV_per_atom": 44, "magnetic_order": "none"}, "notes_on_the_results": {"notes": ["At Sn3, a coarser mesh of k-points changes the quadrupole splitting by 0.01 mm/s.", "By Löwdin's projections, Sn1's valence shell holds 1.40 s and 2.82 p electrons, of which the p orbital along the axis of Vzz holds 1.09 electrons, and the two across it 0.86 each on average; Sn2's valence shell holds 1.40 s and 2.82 p electrons, of which the p orbital along the axis of Vzz holds 1.10 electrons, and the two across it 0.86 each on average; Sn3's valence shell holds 1.48 s and 3.10 p electrons, of which the p orbital along the axis of Vzz holds 1.08 electrons, and the two across it 1.01 each on average. These counts move charge from anions to cations, so they compare only between sites with like neighbours, and to about 0.03 electron. In our tests such counts followed large changes of a gradient, but not always those of about 10%. In a few test crystals an s electron was worth about +3.6 mm/s of shift, and a p electron −0.4."]}, "run_times": {"this_property": ["r²SCAN single point with electric field gradients (10 atoms, 1,690 k-points): 28 s on 16 vCPUs (AMD EPYC).", "r²SCAN single point with electric field gradients (10 atoms, 784 k-points): 39 s on 4 vCPUs (AMD EPYC).", "r²SCAN single point (10 atoms, 384 k-points): 34 s on 4 vCPUs (AMD EPYC).", "Together these used 12 vCPU-minutes."]}}